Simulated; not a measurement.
{"formula": "SrZn2Ga5", "space_group": "Immm", "property": "electric field gradients and quadrupole couplings", "method": {"name": "r²SCAN", "program": "dft", "known_error": "In our tests on 74 crystals, 83 quadrupole couplings of various elements lay typically 10% from the measured ones, and within 25% four times in five, though small ones can be far off."}, "notes": ["The gradients are for atoms at rest. Vzz is the tensor's principal value of largest size. A coupling is the size of eQVzz/h, for the isotope's tabulated quadrupole moment Q (Stone, IAEA, INDC(NDS)-0833, 2021). A site's number counts its element's sites in the structure's order."], "caution": "Some of these results are doubtful; see the notes after them.", "values": {"sites": {"Sr": {"Vzz_1e21_V_per_m2": 2.02, "asymmetry": 0.19, "isotope": "87Sr", "quadrupole_coupling_size_MHz": 14.9, "highest_NQR_line_MHz": 2.47}, "Zn": {"Vzz_1e21_V_per_m2": 2.79, "asymmetry": 0.36, "isotope": "67Zn", "quadrupole_coupling_size_MHz": 8.24, "highest_NQR_line_MHz": 2.41}, "Ga1": {"Vzz_1e21_V_per_m2": 5.79, "asymmetry": 0.23, "Vzz_axis": "along a", "isotope": "69Ga", "quadrupole_coupling_size_MHz": 23.9, "highest_NQR_line_MHz": 12.1}, "Ga2": {"Vzz_1e21_V_per_m2": -6.32, "asymmetry": 0.47, "Vzz_axis": "towards a neighbouring Ga", "isotope": "69Ga", "quadrupole_coupling_size_MHz": 26.1, "highest_NQR_line_MHz": 13.5}}}, "structure": {"cell": {"a": 4.367, "b": 7.024, "c": 10.113}, "sites": [["Sr", "2a", 0, 0, 0], ["Zn", "4j", 0.5, 0, 0.2518], ["Ga", "2d", 0.5, 0, 0.5], ["Ga", "8l", 0, 0.1853, 0.3643]], "relaxed_in": "r²SCAN", "starting_structure": "a calculated one from the Alexandria database"}, "ground_state": {"method": "r²SCAN", "program": "dft", "energy_above_hull_meV_per_atom": 88, "magnetic_order": "none"}, "notes_on_the_results": {"notes": ["By Löwdin's projections, Ga1's p orbital along the axis of Vzz holds 0.58 electrons, and the two across it 0.81 each on average; Ga2's p orbital along the axis of Vzz holds 0.87 electrons, and the two across it 0.72 each on average. These counts move charge from anions to cations, so they compare only between sites with like neighbours, and to about 0.03 electron. In our tests such counts followed large changes of a gradient, but not always those of about 10%.", "At Sr and Zn, a coarser mesh of k-points may change the gradient by up to a quarter, or by 0.04 × 10²¹ V/m² where it is small."]}, "run_times": {"this_property": ["r²SCAN single point with electric field gradients, 2 runs (8 atoms): 22 s (2,560 k-points) and 22 s (1,215 k-points) on 16 vCPUs.", "r²SCAN single point (8 atoms, 576 k-points): 25 s on 4 vCPUs (AMD EPYC).", "Together these used 13 vCPU-minutes."]}}